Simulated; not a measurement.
{"formula": "Hf3Zr2Pt2", "space_group": "C2/m", "property": "electric field gradients and quadrupole couplings", "method": {"name": "r²SCAN", "program": "dft", "known_error": "These runs use's own PAW data, which differ from the ground state's."}, "notes": ["The gradients are for atoms at rest. Vzz is the tensor's principal value of largest size. A coupling is the size of eQVzz/h, for the isotope's tabulated quadrupole moment Q (Stone, IAEA, INDC(NDS)-0833, 2021). A site's number counts its element's sites in the structure's order.", "Spin–orbit coupling is left out, which can move the gradients at and beside Hf and Pt. In our tests it moved some heavy elements' by next to nothing, and Bi's in Bi₂Se₃ by over half.", "We haven't compared a gradient at Pt with measurement, so the known error doesn't cover it."], "caution": "Some of these results are doubtful; see the notes after them.", "values": {"sites": {"Hf1": {"Vzz_1e21_V_per_m2": 17.2, "asymmetry": 0.78, "isotope": "177Hf", "quadrupole_coupling_size_MHz": 1406, "highest_NQR_line_MHz": 282}, "Hf2": {"Vzz_1e21_V_per_m2": -8.83, "asymmetry": 0.07, "isotope": "177Hf", "quadrupole_coupling_size_MHz": 719, "highest_NQR_line_MHz": 154}, "Zr": {"Vzz_1e21_V_per_m2": -4.67, "asymmetry": 0.58, "isotope": "91Zr", "quadrupole_coupling_size_MHz": 19.9, "highest_NQR_line_MHz": 5.64}, "Pt": {"Vzz_1e21_V_per_m2": 33.6, "asymmetry": 0.46, "Vzz_axis": "along b"}}}, "structure": {"cell": {"a": 11.429, "b": 3.4, "c": 8.332, "beta": 114.71}, "sites": [["Hf", "2a", 0, 0, 0], ["Hf", "4i", 0.1119, 0, 0.4478], ["Zr", "4i", 0.3471, 0, 0.1815], ["Pt", "4i", 0.335, 0, 0.766]], "relaxed_in": "r²SCAN", "starting_structure": "a calculated one from the Alexandria database"}, "ground_state": {"method": "r²SCAN", "program": "dft", "energy_above_hull_meV_per_atom": 52, "magnetic_order": "none"}, "notes_on_the_results": {"notes": ["By Löwdin's projections in the DFT code, Pt's d orbitals hold 8.82 electrons, and dxy + dx²−y² − (dxz + dyz)/2 − dz² is −0.06, with z along the axis of Vzz. These counts move charge from anions to cations, so they compare only between sites with like neighbours, and to about 0.03 electron. A positive imbalance makes Vzz more positive, but uneven p orbitals, which aren't counted, often outweigh it.", "The gradient at Pt is what is left of large parts that cancel.", "At Hf1, Hf2 and Zr, a coarser mesh of k-points may change the gradient by up to a quarter, or by 0.04 × 10²¹ V/m² where it is small."]}, "run_times": {"this_property": ["r²SCAN single point with electric field gradients (7 atoms, 2,904 k-points): 64 s on 16 vCPUs (Intel Xeon).", "r²SCAN single point with electric field gradients on a coarser k-mesh as a check (7 atoms, 1,458 k-points): 2.2 min on 4 vCPUs (Intel Xeon).", "r²SCAN single point (7 atoms, 735 k-points): 16 s on 16 vCPUs (AMD EPYC).", "Together these used 30 vCPU-minutes."]}}